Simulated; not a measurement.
{"formula": "W3MoSe8", "space_group": "P-6m2", "property": "lattice thermal conductivity", "of": {"temperature_K": 300}, "method": {"name": "the phonons' Boltzmann equation with three-phonon, four-phonon and isotope scattering, and wave-like tunnelling between branches, on forces from r²SCAN+rVV10", "program": "The DFT code, phono3py 4.13 and FourPhonon 1.3, with our own scripts for the force constants", "known_error": "In our test of r²SCAN+rVV10 near 300 K on 14 crystals of layers or chains, and none of molecules, it was typically a factor of 1.4 from the measured value, and mostly too high."}, "notes": ["W and Mo are ordered here on sites with like surroundings, over which a real sample may mix them at random. The conductivity is the ordered model's. Scattering by disorder is left out, so the disordered alloy's may be several times lower, above all where it mixes unlike masses.", "The conductivity is a mean over directions, for the perfect lattice as it is at 0 K, whether or not that survives to this temperature.", "The force constants were fitted to the forces in 90 randomly displaced supercells, with Born charges found by perturbation theory with r²SCAN.", "Across weak bonds the value is the least sure: in three layered crystals, other random supercells moved it by 11 to 24%, and the ratio of the best direction to the worst by up to 37%.", "The strongest bonds set the cubic forces' share, which says little of a loosely held atom.", "The carriers' medians are weighted by the heat that each mode carries, and that of the free path needn't be the product of the other two. These medians follow whichever modes still carry the heat, so more scattering can raise them.", "The carriers' speed along a direction is only its part that way, and the figures that name no direction are of the mean.", "Branches are counted from the lowest at each wavevector.", "The phonons' mesh has 675 wavevectors, and a listed mode's share of the heat is that of all its equivalent wavevectors together. The modes nearest Γ also stand for the longer waves that the mesh misses, so their shares, and those of the lowest frequencies, depend on the mesh.", "The grains' walls are taken to scatter every phonon.", "Wavevectors q are in the reciprocal axes of the conventional cell.", "The values leave out spin–orbit coupling."], "caution": "Some of these results are doubtful; see the notes after them.", "values": {"conductivity_W_per_m_K": 37, "conductivity_by_axis_W_per_m_K": {"a": 56, "b": 56, "c": 1.2}, "isotopically_pure_conductivity_W_per_m_K": 41, "conductivity_in_100_nm_grains_W_per_m_K": 15, "lattice_thermal_diffusivity_mm2_per_s": 20, "isochoric_heat_capacity_MJ_per_m3_K": 1.85, "heat_carriers": {"median_free_path_nm": 150, "median_speed_km_per_s": 2.6, "median_lifetime_ps": 48, "percent_of_heat_capacity_that_carries_half_the_heat": 3.7}, "heat_carriers_along_the_best_direction": {"median_speed_km_per_s": 2.3, "median_lifetime_ps": 48, "percent_of_heat_capacity_that_carries_half_the_heat": 2.3}, "heat_carriers_along_the_worst_direction": {"median_speed_km_per_s": 1.3, "median_lifetime_ps": 190, "percent_of_heat_capacity_that_carries_half_the_heat": 0.04}, "frequency_below_which_heat_is_carried_cm-1": {"50%": 69, "90%": 112}, "percent_of_heat_by_frequency_cm-1": {"0 to 40": 20, "40 to 60": 16, "60 to 80": 27, "80 to 100": 19, "100 to 120": 12, "120 to 140": 4, "over 140": 3}, "percent_of_heat_by_branch": {"1": 10, "2": 8, "3": 7, "4": 7, "5": 8, "6": 7, "7 to 36": 54}, "modes_that_carry_the_most_heat": [{"branch": 8, "at": "q = (1/15, 0, 1/3)", "equivalent_wavevectors": 12, "frequency_cm-1": 36, "speed_km_per_s": 4.2, "lifetime_ps": 120, "percent_of_heat": 3.4}, {"branch": 8, "at": "q = (1/15, 0, 0)", "equivalent_wavevectors": 6, "frequency_cm-1": 36, "speed_km_per_s": 4.4, "lifetime_ps": 130, "percent_of_heat": 2.4}, {"branch": 12, "at": "q = (1/15, 0, 1/3)", "equivalent_wavevectors": 12, "frequency_cm-1": 45, "speed_km_per_s": 4.3, "lifetime_ps": 86, "percent_of_heat": 1.8}, {"branch": 10, "at": "q = (1/15, 0, 1/3)", "equivalent_wavevectors": 12, "frequency_cm-1": 38, "speed_km_per_s": 4.1, "lifetime_ps": 85, "percent_of_heat": 1.6}, {"branch": 9, "at": "q = (1/15, 1/15, 1/3)", "equivalent_wavevectors": 12, "frequency_cm-1": 60, "speed_km_per_s": 4.0, "lifetime_ps": 73, "percent_of_heat": 1.5}, {"branch": 9, "at": "q = (2/15, 0, 1/3)", "equivalent_wavevectors": 12, "frequency_cm-1": 69, "speed_km_per_s": 4.0, "lifetime_ps": 81, "percent_of_heat": 1.5}, {"branch": 9, "at": "q = (2/15, 1/15, 1/3)", "equivalent_wavevectors": 24, "frequency_cm-1": 87, "speed_km_per_s": 3.3, "lifetime_ps": 53, "percent_of_heat": 1.3}, {"branch": 11, "at": "q = (2/15, 1/15, 1/3)", "equivalent_wavevectors": 24, "frequency_cm-1": 87, "speed_km_per_s": 3.2, "lifetime_ps": 51, "percent_of_heat": 1.3}], "heat_capacity_weighted_anharmonic_linewidth_percent_of_frequency": 0.23, "cubic_forces_at_classical_thermal_displacements_percent_of_harmonic": 12, "four_phonon_percent_of_heat_carrying_phonons_scattering": 2, "tunnelling_percent_of_conductivity": 0}, "structure": {"cell": {"a": 3.301, "c": 26.27}, "sites": [["W", "1a", 0, 0, 0], ["W", "2h", "1/3", "2/3", 0.2502], ["Mo", "1b", 0, 0, 0.5], ["Se", "2g", 0, 0, 0.1868], ["Se", "2g", 0, 0, 0.3136], ["Se", "2h", "1/3", "2/3", 0.0634], ["Se", "2h", "1/3", "2/3", 0.4369]], "relaxed_in": "r²SCAN+rVV10", "starting_structure": "a calculated one from the Alexandria database"}, "ground_state": {"method": "r²SCAN+rVV10", "program": "dft", "energy_above_hull_meV_per_atom": 1, "magnetic_order": "none"}, "notes_on_the_results": {"notes": ["The conductivity would be 3% higher without four-phonon scattering, and 18% lower in the relaxation-time approximation.", "Our own correction for the longest sound waves, which phono3py's mesh samples poorly, gives 5% of the conductivity.", "In its harmonic spectrum, by frozen waves, a mode at Γ or on the zone's boundary is too soft, beside the calculation's noise, to be sure of its frequency or that it's real.", "The remaining notes are on the crystal's structure and ground state.", "The crystal's relaxation began in space group P3m1 with 12 atoms in the primitive cell, and ended within 0.03 Å of the higher symmetry of space group P-6m2.", "At its size, the gap in r²SCAN+rVV10 is typically 20 to 40% too narrow, by our tests, and can be under half the real one."]}, "run_times": {"this_property": ["Drawing of randomly displaced supercells: 1 s on 4 vCPUs (Intel Xeon).", "r²SCAN+rVV10 single point, 94 runs: from 10 s (36 atoms, 9 k-points) to 58 s (60 atoms, 6 k-points) on 16 vCPUs (AMD EPYC), summing to 33 min.", "r²SCAN DFPT permittivity and Born charges with their ground state (12 atoms, 200 k-points, 200-point k-mesh for the density and further k-points of its own for the field's response): 64 s on 16 vCPUs (AMD EPYC).", "phono3py and FourPhonon, phonon Boltzmann transport with three-phonon scattering and randomly sampled four-phonon processes, after a fit of force constants to given forces (12 atoms, 675 three-phonon q-points): 5.3 min on 16 vCPUs (AMD EPYC).", "Together these used 10 vCPU-hours."]}}